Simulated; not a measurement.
{"formula": "NaCaVO4", "space_group": "Cmcm", "property": "band gap", "method": {"name": "HSE06, without phonons or spin–orbit coupling, but for the values that name the coupling", "program": "dft"}, "notes": ["Coordinates of k are in the reciprocal axes of the conventional cell."], "caution": "The crystal's structure or ground state is in some doubt; see the notes after the results.", "values": {"band_gap_eV": 5.38, "gap_type": "direct", "valence_top_at": "zone-boundary point k = (0, 1, 0)", "conduction_bottom_at": "zone-boundary point k = (0, 1, 0)", "least_direct_gap_eV": 5.38, "band_gap_with_spin_orbit_eV": 5.38}, "structure": {"cell": {"a": 5.917, "b": 9.263, "c": 7.081}, "sites": [["Na", "4a", 0, 0, 0], ["Ca", "4c", 0, 0.3192, 0.25], ["V", "4c", 0, 0.6453, 0.25], ["O", "8f", 0, 0.2477, 0.5549], ["O", "8g", 0.228, 0.531, 0.25]], "relaxed_in": "r²SCAN", "starting_structure": "a calculated one from the Materials Project"}, "ground_state": {"method": "r²SCAN", "program": "dft", "energy_above_hull_meV_per_atom": 92, "band_gap_eV": 4.14, "magnetic_order": "none"}, "notes_on_the_results": {"notes": ["The conduction bands are as low at Γ, to within 0.01 eV.", "Spin–orbit coupling doesn't change the gap in r²SCAN on this structure, and so is taken not to change HSE06's.", "The remaining notes are on the crystal's structure and ground state.", "The crystal lies 92 meV per atom above another structure of this formula, one built by analogy with a form of NaCaAsO₄, in space group Pnma."], "on_the_method": {"known_error": "In our tests on 35 oxides of early transition metals to which it gave over 4 eV, HSE06's gap was always wider than the measured one, mostly an edge of absorption, by 1.0 eV on average."}}, "run_times": {"this_property": ["HSE06 single point with band energies (14 atoms, 36 k-points, bands at 4 k-points): 13 s on 16 vCPUs (AMD EPYC).", "r²SCAN+SOC single point with band energies (14 atoms, 48 k-points, with a search for the band edges over many further k-points): 10 s on 16 vCPUs (AMD EPYC).", "Together these used 6.1 vCPU-minutes.", "Of these, the runs added for a study of the band edges with spin–orbit coupling (methods run: r²SCAN+SOC) used 2.7 vCPU-minutes.", "A calculation may also rest on runs that weren't added for it."]}}